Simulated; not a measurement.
{"formula": "Ba2CaSn2", "space_group": "C2/m", "property": "band gap", "method": {"name": "HSE06, without phonons or spin–orbit coupling, but for the values that name the coupling", "program": "dft", "known_error": "In our tests on 27 semiconductors to which it gave under 1 eV, HSE06 missed the measured gap by 0.2 eV on average."}, "notes": ["HSE06's band edges were sought on its k-mesh, at points where the ground state's bands lie at or near their edges, and where its own levels pointed to a narrower gap. So a place that symmetry doesn't fix is usually taken from those bands, and is only rough.", "The change that spin–orbit coupling makes to the gap is from HSE06 made self-consistent with it.", "Coordinates of k are in the reciprocal axes of the conventional cell."], "caution": "Some of these results are doubtful; see the notes after them.", "values": {"band_gap_eV": 0.1, "gap_type": "indirect", "valence_top_at": "near k = (0.78, 0, −0.61)", "conduction_bottom_at": "near k = (0.11, 0, 0.33)", "least_direct_gap_eV": 0.21, "least_direct_gap_at": "zone-boundary point k = (0, 0, 0.5)", "band_gap_with_spin_orbit_eV": 0.09, "least_direct_gap_with_spin_orbit_eV": 0.22}, "structure": {"cell": {"a": 13.477, "b": 5.299, "c": 12.736, "beta": 119.91}, "sites": [["Ba", "4i", 0.0152, 0, 0.1812], ["Ba", "4i", 0.1759, 0, 0.5944], ["Ca", "4i", 0.2832, 0, 0.1293], ["Sn", "4i", 0.3718, 0, 0.9325], ["Sn", "4i", 0.4844, 0, 0.611]], "relaxed_in": "r²SCAN", "starting_structure": "a calculated one from the Alexandria database"}, "ground_state": {"method": "r²SCAN", "program": "dft", "energy_above_hull_meV_per_atom": 71, "band_gap_eV": 0.0, "band_gap_with_spin_orbit_eV": 0.0, "magnetic_order": "none"}, "notes_on_the_results": {"notes": ["In so narrow a gap the coupling may have inverted the bands, which this calculation doesn't check.", "The remaining notes are on the crystal's structure and ground state.", "The ground state's bands, in r²SCAN, touch or overlap only slightly, and that functional can close a real gap."]}, "run_times": {"this_property": ["HSE06 single point with band energies, 4 runs (10 atoms, 50 k-points): from 20 s (bands at 10 k-points) to 23 s (bands at 11 k-points) on 32 vCPUs (AMD EPYC), summing to 86 s.", "HSE06 single point with band energies, 5 runs (10 atoms): from 15 s (15 k-points, bands at 5 k-points) to 30 s (24 k-points, bands at 5 k-points) on 16 vCPUs (AMD EPYC), summing to 1.8 min.", "HSE06+SOC single point with band energies, 2 runs (10 atoms, 24 k-points): 83 s (bands at 3 k-points) and 94 s (bands at 5 k-points) on 32 vCPUs (AMD EPYC).", "Together these used 2.8 vCPU-hours."]}}